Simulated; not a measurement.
{"material": "amorphous Zr₃₆Hf₃₅La₂₉ oxide", "nominal_atomic_percent": {"Hf": 12.26, "La": 10.16, "O": 64.97, "Zr": 12.61}, "how_its_cells_were_made": "The learned potential PET-MAD-S 1.6 cooled 6 melts of about 98 atoms (starting temperature 4100 to 4500 K) at 91 to 99 K/ps, with its pressure corrected to DFT's, to 45% of their starting temperature, and then to 300 K in a few ps. VASP, in r²SCAN+rVV10 without spin, then relaxed each glass's atoms and volume at 0 K. Springs kept the hot anions from pairing. So fast a quench leaves more disorder than a real glass has, and the composition may really crystallise or unmix.", "cell": "Number 2 of 6. One cell's values scatter about the glass's.", "atoms_in_the_cell": {"Hf": 12, "La": 10, "O": 63, "Zr": 12}, "structure": {"method": "A learned potential's quench, last relaxed in r²SCAN+rVV10 by our DFT code.", "cubic_cell_side_angstrom": 11.155, "positions_angstrom": {"Hf": [[1.84, 8.94, 3.67], [6.58, 0.84, 0.67], [7.76, 10.94, 6.19], [9.98, 2.29, 6.46], [9.35, 0.92, 3.14], [2.4, 5.94, 4.39], [7.41, 6.08, 2.91], [3.94, 10.13, 1.23], [1.28, 1.24, 3.06], [3.61, 4.18, 6.65], [6.79, 2.88, 5.13], [3.59, 6.88, 0.75]], "La": [[7.0, 8.41, 0.21], [6.24, 4.45, 0.14], [4.24, 0.42, 5.17], [2.87, 8.28, 7.37], [1.19, 4.57, 1.15], [0.46, 8.04, 0.11], [9.43, 3.02, 10.94], [0.9, 5.24, 8.49], [9.25, 10.47, 9.24], [3.64, 2.45, 10.28]], "O": [[9.67, 6.29, 7.85], [8.76, 1.07, 7.54], [9.29, 9.6, 6.96], [1.8, 10.93, 4.23], [4.75, 8.49, 8.77], [5.98, 7.0, 3.96], [5.01, 8.21, 1.53], [8.03, 3.45, 6.86], [7.77, 8.26, 2.62], [5.92, 10.57, 1.99], [3.82, 9.69, 3.32], [0.85, 5.08, 3.49], [10.81, 2.1, 4.09], [4.82, 10.99, 10.74], [1.84, 5.27, 6.17], [2.37, 0.28, 1.41], [3.67, 4.82, 1.25], [6.73, 6.08, 7.06], [10.93, 0.66, 1.83], [10.62, 5.3, 10.51], [5.36, 2.17, 3.94], [5.33, 4.22, 9.09], [1.31, 2.68, 11.12], [9.04, 7.21, 5.35], [8.08, 1.57, 1.78], [8.42, 1.59, 4.88], [10.28, 1.15, 10.19], [6.89, 10.33, 7.93], [10.19, 4.26, 5.75], [0.24, 0.88, 6.57], [5.52, 3.67, 6.47], [5.13, 6.46, 10.69], [7.77, 6.07, 0.8], [2.92, 2.25, 6.13], [6.34, 1.28, 6.33], [7.27, 7.33, 9.33], [2.04, 6.27, 10.7], [5.08, 2.34, 1.08], [5.03, 1.52, 8.62], [0.33, 10.0, 10.22], [6.27, 10.06, 5.03], [0.0, 3.04, 7.97], [7.96, 4.62, 4.39], [9.11, 10.29, 3.98], [2.62, 3.58, 8.37], [7.09, 2.19, 10.29], [0.21, 8.42, 4.98], [9.41, 8.12, 10.59], [10.18, 3.62, 1.91], [2.16, 0.83, 9.36], [2.48, 2.76, 2.79], [3.73, 10.51, 7.17], [3.83, 6.11, 7.56], [2.42, 7.11, 2.56], [8.02, 4.45, 9.53], [2.79, 8.78, 0.35], [2.77, 7.84, 5.08], [0.73, 7.73, 8.03], [3.86, 4.66, 4.48], [0.15, 8.77, 2.42], [7.61, 10.58, 10.84], [9.54, 6.29, 2.99], [6.14, 4.58, 2.49]], "Zr": [[0.86, 0.59, 10.99], [9.7, 8.31, 3.58], [5.11, 10.58, 8.66], [8.41, 5.47, 6.38], [10.16, 4.43, 3.73], [5.52, 6.5, 8.62], [6.59, 2.81, 8.3], [1.62, 1.76, 7.63], [10.37, 8.02, 6.71], [5.86, 8.88, 3.45], [8.9, 6.26, 9.85], [4.38, 3.49, 2.74]]}}, "density": {"method": "The volume that VASP's r²SCAN+rVV10 gave after the learned potential's quench.", "known_error": "It was 4% from the measured density (root mean square) in 45 oxide glasses and dense films.", "g_per_cm3": 6.74}, "thermal_conductivity": {"method": "Calculated by the harmonic theory of Allen and Feldman, in r²SCAN+rVV10 without spin, by our plane-wave PAW DFT code. That relaxed the cell's atoms again at its volume, to 0.003 eV/Å, and found its force constants by perturbation theory, at 500 eV and Γ. They were interpolated to 4×4×4 wavevectors, with the long-ranged forces of the Born charges. A mode's diffusivity sums its couplings to the others by the heat flux, and we gave that sum's delta function a Gaussian's standard deviation of 1 meV, which is four spacings of the lower half of the modes. The modes have Bose–Einstein statistics, and the structure is frozen at every temperature. Anharmonicity, the long free paths of sound waves, any electrons' heat and a film's interfaces are left out.", "known_error": "It usually reads low, and it failed its check on films. For about 55 bulk oxide glasses at room temperature, it gave a median 0.8 of the measured value, and 0.65 to 1.1 for eight in ten. About a quarter of those were measured as diffusivities, which we multiplied by our own heat capacities. For 19 oxide and nitride films the median was 0.8 too, but that range was 0.5 to 1.6, and it predicted the changes between one laboratory's films no better than assuming none. In–Zn and In–Ga–Zn oxides read 0.45 to 0.75, and no oxide of Hf or Zr could be checked. Other temperatures are nearly unchecked, and the cold values can be much lower still, as Si₃N₄'s was at 100 K.", "cautions": ["Some of these results are doubtful; see the notes after them."], "at_300_k_w_per_m_k": 0.783, "along_x_y_and_z_at_300_k_w_per_m_k": [0.831, 0.776, 0.743], "by_temperature_w_per_m_k": {"100 K": 0.41, "150 K": 0.556, "200 K": 0.66, "250 K": 0.733, "300 K": 0.783, "400 K": 0.844, "500 K": 0.878, "600 K": 0.898}, "notes_on_the_results": {"cautions": ["In this cell, some interpolated modes away from Γ are imaginary, and are left out."]}}, "dielectric_response": {"method": "Perturbation theory in r²SCAN+rVV10 by our DFT code, on a shifted 2×2×2 mesh, with the ions' part from the harmonic modes at Γ. One soft mode can dominate that part in a cell.", "known_error": "These weren't themselves checked against measurements. In 356 oxide cells both constants were a median 2% above those of a method in VASP, whose static constant erred by about 25% against measured oxides. That one was 1.6 to 1.8 times too high for five of nine films with much La or Zr, and only 0.4 to 0.6 of the four highest measured constants, those of Nb₂O₅, SrTa₂O₆, LaLuO₃ and a bismuth borate.", "electronic_dielectric_constant": 4.26, "static_dielectric_constant": 24.5, "mean_born_charges_e": {"Hf": 4.9, "La": 4.18, "O": -2.56, "Zr": 5.07}}, "run_times": ["r²SCAN+rVV10 relaxation, perturbation theory with a field and Allen–Feldman sums in our DFT code (97 atoms): 685 s on 16 vCPUs (AMD EPYC)."]}